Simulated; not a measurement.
{"formula": "CaLaAu3", "space_group": "Cmcm", "property": "electric field gradients and quadrupole couplings", "method": {"name": "r²SCAN", "program": "dft", "known_error": "These runs use's own PAW data, which differ from the ground state's."}, "notes": ["The gradients are for atoms at rest. Vzz is the tensor's principal value of largest size. A coupling is the size of eQVzz/h, for the isotope's tabulated quadrupole moment Q (Stone, IAEA, INDC(NDS)-0833, 2021). A site's number counts its element's sites in the structure's order.", "Spin–orbit coupling is left out, which can move the gradients at and beside Au. In our tests it moved some heavy elements' by next to nothing, and Bi's in Bi₂Se₃ by over half."], "caution": "Some of these results are doubtful; see the notes after them.", "values": {"sites": {"Ca": {"Vzz_1e21_V_per_m2": 0.49, "asymmetry": 0.25, "isotope": "43Ca", "quadrupole_coupling_size_MHz": 0.487, "highest_NQR_line_MHz": 0.104}, "La": {"Vzz_1e21_V_per_m2": -3.69, "asymmetry": 0.5, "isotope": "139La", "quadrupole_coupling_size_MHz": 18.4, "highest_NQR_line_MHz": 3.83}, "Au1": {"Vzz_1e21_V_per_m2": 22.0, "asymmetry": 0.07, "Vzz_axis": "along a", "isotope": "197Au", "quadrupole_coupling_size_MHz": 291, "highest_NQR_line_MHz": 145}, "Au2": {"Vzz_1e21_V_per_m2": 31.6, "asymmetry": 0.32, "Vzz_axis": "along a", "isotope": "197Au", "quadrupole_coupling_size_MHz": 418, "highest_NQR_line_MHz": 213}, "Au3": {"Vzz_1e21_V_per_m2": 26.9, "asymmetry": 0.84, "Vzz_axis": "along a", "isotope": "197Au", "quadrupole_coupling_size_MHz": 355, "highest_NQR_line_MHz": 197}}}, "structure": {"cell": {"a": 3.829, "b": 28.59, "c": 4.524}, "sites": [["Ca", "4c", 0, 0.2075, 0.25], ["La", "4c", 0, 0.9267, 0.25], ["Au", "4c", 0, 0.3173, 0.25], ["Au", "4c", 0, 0.5266, 0.25], ["Au", "4c", 0, 0.6231, 0.25]], "relaxed_in": "r²SCAN", "starting_structure": "a calculated one from the Alexandria database"}, "ground_state": {"method": "r²SCAN", "program": "dft", "energy_above_hull_meV_per_atom": 19, "magnetic_order": "none"}, "notes_on_the_results": {"notes": ["By Löwdin's projections in the DFT code, Au1's d orbitals hold 9.71 electrons, and dxy + dx²−y² − (dxz + dyz)/2 − dz² is −0.03, with z along the axis of Vzz; Au2's d orbitals hold 9.65 electrons, and dxy + dx²−y² − (dxz + dyz)/2 − dz² is −0.02, with z along the axis of Vzz; Au3's d orbitals hold 9.67 electrons, and dxy + dx²−y² − (dxz + dyz)/2 − dz² is −0.01, with z along the axis of Vzz. These counts move charge from anions to cations, so they compare only between sites with like neighbours, and to about 0.03 electron. A positive imbalance makes Vzz more positive, but uneven p orbitals, which aren't counted, often outweigh it.", "The gradient at Au1, Au2 and Au3 is less sure than the known error says. Those of linear gold(I) were 11 to 38% too small, and those of square-planar gold(III) up to 1.9 mm/s off, most of all where the measured one is near zero.", "At Ca and La, a coarser mesh of k-points may change the gradient by up to a quarter, or by 0.04 × 10²¹ V/m² where it is small.", "Where the asymmetry is near 1, Vzz's sign and axis say little."]}, "run_times": {"this_property": ["r²SCAN single point with electric field gradients (10 atoms, 2,250 k-points): 38 s on 16 vCPUs (Intel Xeon).", "r²SCAN single point with electric field gradients on a coarser k-mesh as a check (10 atoms, 880 k-points): 77 s on 4 vCPUs (Intel Xeon).", "r²SCAN single point (10 atoms, 495 k-points): 17 s on 16 vCPUs (AMD EPYC).", "Together these used 20 vCPU-minutes."]}}